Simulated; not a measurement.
{"formula": "Cs2Cu3FeF12", "space_group": "C2/m", "property": "magnetic ground state among collinear orders", "method": {"name": "r²SCAN+U (U = 2.5 eV on Fe)", "program": "dft", "known_error": "On oxides and halides with a U in our tests, it told rightly whether a magnet has a net moment or is an antiferromagnet in 158 of 184, missed measured ordered moments by 0.3 μB on average, and gave an order to 10 of 11 that really have none. Its competing phases and elements may have used any of our builds. Put on one zero, their energies agreed within 0.13 meV per atom in nine of ten, but about one magnetic run in fifty ended in another state."}, "notes": ["The moments are spins alone, and a site's is that within a sphere whose radius is about 0.4 of its atom's shortest bond.", "A label such as Cu2 counts that element's sites, in the structure's order.", "The polarisation is averaged over about 0.1 eV."], "caution": "Some of these results are doubtful; see the notes after them.", "structure": {"cell": {"a": 12.278, "b": 7.284, "c": 7.438, "beta": 124.67}, "sites": [["Cs", "4i", 0.3818, 0, 0.6397], ["Cu", "2a", 0, 0, 0], ["Cu", "4e", 0.25, 0.25, 0], ["Fe", "2c", 0, 0, 0.5], ["F", "4i", 0.0834, 0, 0.3498], ["F", "4i", 0.3184, 0, 0.0573], ["F", "8j", 0.1216, 0.1941, 0.6889], ["F", "8j", 0.1246, 0.1898, 0.0626]], "relaxed_in": "r²SCAN+U (U = 2.5 eV on Fe)", "starting_structure": "a calculated one from the Open Quantum Materials Database"}, "values": {"magnetic_order": "ferrimagnetic", "kind_of_order_is_decided_in_this_method": true, "net_moment_μB_per_formula_unit": 3.0, "magnetisation_T": 0.13, "site_moments_μB": {"Cu2": -1.0, "Cu1": 0.71, "Fe": 4.02, "F1": 0.09, "F2": -0.11, "F4": -0.03}, "spin_polarisation_at_fermi_level_percent": 81, "whole_band_gap_of_the_insulating_spin_eV": 1.28, "list_of_orders": [{"order": "the ground state's order (spins opposed in 2/3 of the Cu–Cu pairs at 3.59 Å, 2/3 of the Cu–Fe pairs at 3.69 Å and 2/3 of the Cu–Cu pairs at 6.21 Å)", "energy_meV_per_magnetic_atom": -37}, {"order": "Cu opposed to Fe (spins opposed in none of the Cu–Cu pairs at 3.59 Å, all of the Cu–Fe pairs at 3.69 Å and none of the Cu–Cu pairs at 6.21 Å)", "energy_meV_per_magnetic_atom": -36}, {"order": "spins opposed in 1/3 of the Cu–Cu pairs at 3.59 Å, 5/6 of the Cu–Fe pairs at 3.69 Å and 2/3 of the Cu–Cu pairs at 6.21 Å", "energy_meV_per_magnetic_atom": -31}, {"order": "parallel spins", "energy_meV_per_magnetic_atom": 0}]}, "ground_state": {"method": "r²SCAN+U", "program": "dft", "energy_above_hull_meV_per_atom": 0}, "notes_on_the_results": {"notes": ["By their coarse meshes of k-points, the list's energies can be several meV off.", "The crystal's relaxation began in space group R-3m with 18 atoms in the primitive cell, and didn't keep that symmetry.", "Spins are opposed in all of the Cu1–Cu2 pairs at 3.57 Å and in none of the Cu2–Cu2 pairs at 3.64 Å. The pairs that F bridges at over 140° are Cu–F–Fe at 3.69 Å (140°), all opposed.", "This is the lowest state found from 14 collinear starts. The list's distances and energies, per Cu or Fe atom, are from rougher runs with fewer k-points, on the structure relaxed from parallel spins. With the two compared states relaxed and with the full k-points, this state lies 62 meV per Cu or Fe atom below parallel spins. The list leaves out further states, from −29 up.", "The electrons with a U may settle in several states, and this is the lowest that a search found in this cell.", "It is a half-metal, with its gap in the minority spin. The polarisation's average reaches an edge of that gap, so the polarisation isn't a half-metal's 100% in the other spin, and the crystal may only be near one.", "The crystal comes out as a metal with its U, which suits insulators: a U favours moments, and an order of charges or orbitals that would open a gap can be missed."]}}